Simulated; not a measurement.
{"formula": "Ca2GeSiN4", "space_group": "I-4", "property": "point defect", "of": {"defect": "Ho on Ca's site", "site": ["Ca", "2a", 0, 0, 0]}, "method": {"name": "HSE06 supercell at one k-point, with the atoms held where r²SCAN left them after a search in PBEsol, and corrected for its size, with the 4f electrons of Ho held in the core, as many as Ho³⁺ has", "program": "VASP 6.6.1, with our DFT code for the band gap and the permittivities, and pydefect 0.10.1 for the correction", "known_error": "This sort of defect wasn't checked systematically, but donors' levels deeper than 0.1 eV were 0.3 eV from measured ones on average, and anion vacancies' 0.5 eV; any level at which the 4f shell of Ho gains or loses an electron is missing, and so is any charge that needs one."}, "notes": ["VASP then ran HSE06 on six of the defect's structures and on the perfect cell, with the atoms held. Those are the states that were stable in r²SCAN or might become so, and the hybrid hasn't tested any other charge. The valence-band top is the perfect cell's highest level, moved by r²SCAN's step from its k-point to the true top, and the gap of 5.0 eV is HSE06's by our DFT code.", "The 4f electrons of Ho are held in the core, so any band edge, level or trapping that they would bring is left out.", "This Ho has its usual valence at a charge of +1, so at −1 and −3 the last electrons may be trapped on the host's atoms beside it. Only the nearest neighbours are listed, so longer bonds may be left out.", "The remaining notes are on the crystal's structure and ground state.", "The gap in r²SCAN is typically 20 to 30% too narrow, by our tests."], "caution": "Some of these results are doubtful; see the notes after them.", "structure": {"cell": {"a": 5.327, "c": 7.068}, "sites": [["Ca", "2a", 0, 0, 0], ["Ca", "2c", 0, 0.5, 0.25], ["Ge", "2b", 0, 0, 0.5], ["Si", "2d", 0, 0.5, 0.75], ["N", "8g", 0.1591, 0.2599, 0.6295]], "relaxed_in": "r²SCAN", "starting_structure": "a calculated one from the Open Quantum Materials Database"}, "values": {"host_band_gap_eV": 5.01, "stable_charges": [1, -1, -3], "transition_levels": [{"charges": "+1/-1", "above_valence_band_eV": 3.79, "below_conduction_band_eV": 1.22}, {"charges": "-1/-3", "above_valence_band_eV": 4.34, "below_conduction_band_eV": 0.67}]}, "ground_state": {"method": "r²SCAN", "program": "our DFT code", "energy_above_hull_meV_per_atom": 16, "magnetic_order": "none"}, "notes_on_the_results": {"notes": ["Charges from +1 to −3 were calculated, in a supercell of 64 atoms whose images lie 10.3 Å apart. There, at one mean-value k-point, away from Γ, VASP relaxed 18 defect structures with PBEsol, and then, with r²SCAN, the best at each charge that the defect held. A relaxation stops, often at its first step in the second functional, once it is predicted to gain under 4 meV more in the first or 8 meV in the second, and that gain is counted. One that runs out of steps may have up to 50 meV left. The size correction (after Kumagai and Oba) uses a static permittivity of 11 to 21 by axis. Of two sites it is on the one that is lowest at a charge of +1, by 0.17 eV in PBEsol. Its other charges were started only there, and on another site its levels may differ.", "As the Fermi level rises through the gap, the defect's charge goes from +1 to −1, then −3. (+1/−1) lies 3.79 eV above the valence-band top and 1.22 eV below the conduction-band bottom. It takes more than one electron at once (negative U), and there the charge 0 lies 0.44 eV higher. (−1/−3) lies 4.34 eV above the valence-band top and 0.67 eV below the conduction-band bottom. It takes more than one electron at once (negative U), and there the charge −2 lies 0.54 eV higher.", "Counting from the valence-band top, the study from r²SCAN's energies, in the same gap, has (+1/−1) at 3.74 eV; (−1/−3) at 4.28 eV.", "At a charge of +1, it has 4 N at 2.33 Å, where Ca had 4 N at 2.40 Å. At a charge of −1, it has 4 N at 2.12 to 2.35 Å, where Ca had 4 N at 2.40 Å, and lies 0.3 Å off the site. At a charge of −3, it has 4 N at 2.12 to 2.33 Å, where Ca had 4 N at 2.40 Å, and lies 0.5 Å off the site.", "In the study in r²SCAN, the last electron at a charge of −3 is bound hardly more deeply, if at all, than one that traps itself in the perfect crystal, which gains 0.82 eV with its self-interaction avoided. So it may belong or pass to the host, and that charge may not be stable. HSE06 often makes so wide a gap too narrow, by a few tenths of an eV or, in the widest, by over 2 eV, so levels may lie further from one edge or both than is given, and one just inside the true gap may be missed.", "The remaining notes are on the crystal's structure and ground state.", "The crystal lies 16 meV per atom above another structure of this formula, one from our own calculations in space group Pc."]}, "run_times": {"this_property": ["Our DFT code, r²SCAN single point (8 atoms, 108 k-points): 5 s on 4 vCPUs (AMD EPYC).", "Our DFT code, HSE06 single point with band energies (8 atoms, 4×4×4 k-mesh, bands at 2 k-points): 15 s on 16 vCPUs (AMD EPYC).", "Our DFT code, r²SCAN single point with band energies (8 atoms, 6×6×6 k-mesh, bands at 4 k-points): 7 s on 4 vCPUs (AMD EPYC).", "Our DFT code, r²SCAN DFPT Γ-point phonons, permittivity and Born charges with their ground state (8 atoms, 108 k-points, further k-points of its own for the field's response): 13 s on 16 vCPUs (AMD EPYC).", "pydefect, finite-size charge corrections, 27 runs: 2 to 3 s each on 4 vCPUs, summing to 55 s.", "Its runs, timed or not, include those on the perfect crystal, and the semilocal search for the defect's structures."]}}